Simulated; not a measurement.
{"formula": "Mo3S4", "space_group": "R-3", "property": "surface energy and work function", "of": {"face": "(1 0 -1 1)", "termination": "S, with MoS at 0.56 Å beneath it as cut"}, "method": {"name": "r²SCAN on a slab", "program": "dft", "known_error": "In our r²SCAN tests, work functions were 0.2 eV too low on average and up to 0.7 (37 faces of 16 crystals), and five elements' mean surface energies within 21% of measurement; compounds' are untested."}, "notes": ["The surface stress is rough: in our test on one face of a metal, it went from 0.8 to 1.9 N/m with the mesh and the thickness.", "The cut breaks 4.8 Mo–S (2.43 Å) and 2.4 Mo–Mo (3.14 Å) bonds per nm², for the two new faces together.", "The slab is bare and stoichiometric. A learned potential (PET-OMat) chose its cut and starting positions, from which r²SCAN relaxed it. A reconstruction may have been missed, and no other thickness was tried."], "caution": "The crystal's structure or ground state is in some doubt; see the notes after the results.", "structure": {"cell": {"a": 9.243, "c": 10.956}, "sites": [["Mo", "18f", 0.0137, 0.1743, 0.3897], ["S", "6c", 0, 0, 0.2206], ["S", "18f", 0.019, 0.3785, 0.2476]], "relaxed_in": "r²SCAN", "starting_structure": "a measured one from the Crystallography Open Database", "slab": {"atoms": 28, "thickness_A": 12.9, "surface_cell": {"a": 6.47, "b": 6.47, "gamma": 91.2}}}, "values": {"surface_energy_J_per_m2": 0.44, "work_function_eV": 5.26, "tensile_surface_stress_averaged_over_directions_N_per_m": -0.9, "outer_atoms_move_out_from_slab_middle_A": {"S": -0.01}}, "ground_state": {"method": "r²SCAN", "program": "dft", "energy_above_hull_meV_per_atom": 51, "magnetic_order": "none"}, "notes_on_the_results": {"notes": ["The remaining notes are on the crystal's structure and ground state.", "Only estimates put some other structures of this formula higher, so one may still be lower. They rest on stored DFT results in the DFT code's r²SCAN+rVV10, shifted by a fit to the scale of the DFT code's r²SCAN. Only the shift depends on structures that a learned potential relaxed."]}, "run_times": {"this_property": ["The learned potential PET-OMat, first guess at the structure, which DFT may not use (14 atoms): 6 s on 4 vCPUs (AMD EPYC).", "The learned potential PET-OMat, screening and relaxations of candidate slabs, 3 runs (at most 112 atoms): from 87 s (1 face) to 4.4 min (15 faces) on 16 vCPUs, summing to 7.6 min.", "r²SCAN relaxation in a fixed cell, 3 runs (cell with vacuum): from 2.2 min (28 atoms, 36 k-points, 8 steps) to 6.6 min (42 atoms, 24 k-points, 14 steps) on 16 vCPUs (AMD EPYC), summing to 15 min.", "r²SCAN single point, 6 runs: from 23 s (14 atoms, 810 k-points) to 80 s (42 atoms, 54 k-points, cell with vacuum) on 16 vCPUs (AMD EPYC), summing to 4.0 min.", "Together these used 7.0 vCPU-hours.", "These runs were for 3 cuts of its faces together."]}}